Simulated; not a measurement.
{"formula": "NbCrNi6", "space_group": "Pmm2", "property": "electric field gradients and quadrupole couplings", "method": {"name": "r²SCAN", "program": "our DFT code", "known_error": "In our tests on 74 crystals, none a known magnet or with a U, 83 quadrupole couplings lay typically 10% from the measured ones, but small ones can be far off, and in four salts with nearly degenerate d orbitals Fe's Mössbauer splittings were mostly 1.6 to 3 times too large."}, "notes": ["The gradients are for atoms at rest. Vzz is the tensor's principal value of largest size. A coupling is the size of eQVzz/h, for the isotope's tabulated quadrupole moment Q (Stone, IAEA, INDC(NDS)-0833, 2021). A site's number counts its element's sites in the structure's order.", "The gradient at Ni1, Ni2, Ni3 and Ni4 is less sure than the known error says. In our repeats of gradients over 0.3 × 10²¹ V/m² that passed our other checks, our DFT code's and VASP's sizes differed by over a quarter at 17 of 48 sites of Ni and 12 of 44 of Ir, against 4% of all others.", "The gradients are those of the magnetic state, whose order, uneven filling of the orbitals or slight distortion can give a site a gradient or an asymmetry that the structure's symmetry forbids. Where it makes a site's atoms differ, the largest is given. An NQR line leaves out the hyperfine field of that order, which would split it.", "The remaining notes are on the crystal's structure and ground state.", "r²SCAN puts the magnetic metals Cr, Fe and Co too low in energy beside many of their compounds, so one that has been made can seem unstable, most of all where that element is among its competing phases.", "r²SCAN can give a metal moments that are too large, or that the real one lacks, and can choose the wrong order."], "caution": "Some of these results are doubtful; see the notes after them.", "structure": {"cell": {"a": 4.125, "b": 5.048, "c": 4.425}, "sites": [["Nb", "1a", 0, 0, 0], ["Cr", "1d", 0.5, 0.5, 0.3108], ["Ni", "1b", 0, 0.5, 0.9907], ["Ni", "1c", 0.5, 0, 0.348], ["Ni", "2g", 0, 0.2567, 0.4941], ["Ni", "2h", 0.5, 0.2593, 0.8164]], "relaxed_in": "r²SCAN", "starting_structure": "a guess, made by putting other elements into another crystal's structure, and relaxing or resizing it with learned potentials"}, "values": {"sites": {"Nb": {"Vzz_1e21_V_per_m2": 2.07, "asymmetry": 0.94, "Vzz_axis": "along b (towards a neighbouring Ni)", "isotope": "93Nb", "quadrupole_coupling_size_MHz": 16.0, "highest_NQR_line_MHz": 2.47}, "Cr": {"Vzz_1e21_V_per_m2": 1.43, "asymmetry": 0.04, "isotope": "53Cr", "quadrupole_coupling_size_MHz": 5.17, "highest_NQR_line_MHz": 2.59}, "Ni1": {"Vzz_1e21_V_per_m2": 5.04, "asymmetry": 0.66, "isotope": "61Ni", "quadrupole_coupling_size_MHz": 19.7, "highest_NQR_line_MHz": 10.6}, "Ni2": {"Vzz_1e21_V_per_m2": 0.68, "asymmetry": 0.42, "isotope": "61Ni", "quadrupole_coupling_size_MHz": 2.68, "highest_NQR_line_MHz": 1.38}, "Ni3": {"Vzz_1e21_V_per_m2": 0.49, "asymmetry": 0.85, "isotope": "61Ni", "quadrupole_coupling_size_MHz": 1.91, "highest_NQR_line_MHz": 1.07}, "Ni4": {"Vzz_1e21_V_per_m2": 1.53, "asymmetry": 0.52, "isotope": "61Ni", "quadrupole_coupling_size_MHz": 6.01, "highest_NQR_line_MHz": 3.14}}}, "ground_state": {"method": "r²SCAN", "program": "our DFT code", "energy_above_hull_meV_per_atom": 23, "magnetic_order": "antiferromagnetic"}, "notes_on_the_results": {"notes": ["By Löwdin's projections, Nb's d orbitals hold 4.49 electrons, and dxy + dx²−y² − (dxz + dyz)/2 − dz² is +0.03, with z along the axis of Vzz. These counts move charge from anions to cations, so they compare only between sites with like neighbours, and to about 0.03 electron. A positive imbalance makes Vzz more positive, but uneven p orbitals, which aren't counted, often outweigh it.", "At Cr, Ni1, Ni2, Ni3 and Ni4, a coarser mesh of k-points may change the gradient by up to a quarter, or by 0.04 × 10²¹ V/m² where it is small.", "Where the asymmetry is near 1, Vzz's sign and axis say little."]}, "run_times": {"this_property": ["Our DFT code, r²SCAN single point with electric field gradients, 2 runs (16 atoms, spin-polarised): 2.0 min (8×8×8 k-mesh) and 4.3 min (1,024 k-points) on 16 vCPUs (AMD EPYC).", "Our DFT code, r²SCAN single point (16 atoms, 8×8×8 k-mesh, spin-polarised): 2.3 min on 16 vCPUs (AMD EPYC).", "Together these used 2.3 vCPU-hours."]}}